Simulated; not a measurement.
{"formula": "YPd2ZnGa2", "space_group": "P-3m1", "property": "Bader charges", "method": {"name": "r²SCAN, with Bader's analysis of the density", "program": "our DFT code", "known_error": "In our tests on over 100 crystals, our DFT code's and VASP's mean charges of an element differed by 0.01 e in the median, and by about 0.3 e at most, in perchlorates, where our DFT code's match a calculation with all the electrons."}, "notes": ["A Bader charge is not an oxidation state: in a salt it's usually smaller, and in an alloy it also counts how the atoms share the space.", "Our own script averages the atoms' charges, and gives any maximum of the density on a bond between two like atoms of a non-metal or metalloid to those atoms.", "Electrons between the atoms, as in an electride, count as an atom's unless the density has a maximum there."], "values": {"mean_charges_e": {"Y": 1.72, "Pd": -0.89, "Zn": 0.34, "Ga": -0.14}, "mean_basin_volumes_Å3": {"Y": 16.4, "Pd": 20.3, "Zn": 12.7, "Ga": 17.9}}, "structure": {"cell": {"a": 4.264, "c": 6.698}, "sites": [["Y", "1a", 0, 0, 0], ["Pd", "2d", "1/3", "2/3", 0.3446], ["Zn", "1b", 0, 0, 0.5], ["Ga", "2d", "1/3", "2/3", 0.7352]], "relaxed_in": "r²SCAN", "starting_structure": "a calculated one from the Alexandria database"}, "ground_state": {"method": "r²SCAN", "program": "our DFT code", "energy_above_hull_meV_per_atom": 57, "magnetic_order": "none"}, "run_times": {"this_property": ["Our DFT code, r²SCAN single point with Bader charges (6 atoms, 972 k-points): 24 s on 4 vCPUs (AMD EPYC)."]}}